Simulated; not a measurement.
{"formula": "Ag3Sn2Si3P6", "space_group": "I-43m", "property": "electric field gradients and quadrupole couplings", "method": {"name": "r²SCAN", "program": "dft", "known_error": "In our tests on 74 crystals, 83 quadrupole couplings of various elements lay typically 10% from the measured ones, and within 25% four times in five, though small ones can be far off."}, "notes": ["The gradients are for atoms at rest. Vzz is the tensor's principal value of largest size.", "Spin–orbit coupling is left out, which can move the gradients at and beside Sn. In our tests it moved some heavy elements' by next to nothing, and Bi's in Bi₂Se₃ by over half."], "caution": "Some of these results are doubtful; see the notes after them.", "structure": {"cell": {"a": 10.407}, "sites": [["Ag", "12e", 0.1966, 0, 0], ["Sn", "8c", 0.2053, 0.2053, 0.2053], ["Si", "12d", 0.25, 0.5, 0], ["P", "24g", 0.1257, 0.1257, 0.6266]], "relaxed_in": "r²SCAN", "starting_structure": "a measured one from the Crystallography Open Database"}, "values": {"sites": {"Ag": {"Vzz_1e21_V_per_m2": 6.05, "asymmetry": 0.9, "Vzz_axis": "along ⟨110⟩"}, "Sn": {"Vzz_1e21_V_per_m2": -13.5, "asymmetry": 0.0}, "Si": {"Vzz_1e21_V_per_m2": -0.055, "asymmetry": 0.0}, "P": {"Vzz_1e21_V_per_m2": 3.1, "asymmetry": 0.82}}}, "ground_state": {"method": "r²SCAN", "program": "dft", "energy_above_hull_meV_per_atom": 0, "magnetic_order": "none"}, "notes_on_the_results": {"notes": ["By Löwdin's projections, Ag's d orbitals hold 9.83 electrons, and dxy + dx²−y² − (dxz + dyz)/2 − dz² is +0.01, with z along the axis of Vzz. These counts move charge from anions to cations, so they compare only between sites with like neighbours, and to about 0.03 electron. A positive imbalance makes Vzz more positive, but uneven p orbitals, which aren't counted, often outweigh it.", "Where the asymmetry is near 1, Vzz's sign and axis say little.", "The remaining notes are on the crystal's structure and ground state.", "In r²SCAN, a gap as narrow as this crystal's is often half the real one, or less."]}, "run_times": {"this_property": ["r²SCAN single point with electric field gradients (28 atoms, 4×4×4 k-mesh): 19 s on 4 vCPUs (AMD EPYC).", "r²SCAN single point (28 atoms, 4×4×4 k-mesh): 31 s on 4 vCPUs (AMD EPYC).", "Together these used 3.3 vCPU-minutes."]}}